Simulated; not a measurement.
{"formula": "FePdBr4", "space_group": "I-4", "property": "altermagnetism and spin splitting", "method": {"name": "r²SCAN+U+rVV10 (U = 2.5 eV on Fe)", "program": "dft", "known_error": "Its classing of a given order agreed with a second analysis for all 137 antiferromagnets in our tests, so it is as sure as the calculated order and structure."}, "notes": ["In the calculated order, spins are opposed in all of the Fe–Fe pairs at 6.03 Å and in none at 6.85 Å. The real crystal's pattern can be another.", "The remaining notes are on the crystal's structure and ground state.", "In our tests on five chlorides and bromides, the gap in r²SCAN with a U was up to 1.5 eV too narrow.", "r²SCAN+U+rVV10 can choose the wrong magnetic order, or give one to a crystal that really has none."], "structure": {"cell": {"a": 7.014, "c": 6.852}, "sites": [["Fe", "2a", 0, 0, 0], ["Pd", "2c", 0, 0.5, 0.25], ["Br", "8g", 0.1743, 0.1962, 0.2428]], "relaxed_in": "r²SCAN+U+rVV10 (U = 2.5 eV on Fe)", "starting_structure": "a calculated one from the Alexandria database"}, "values": {"is_altermagnet": false, "largest_spin_moment_within_a_sphere_μB": 3.56}, "ground_state": {"method": "r²SCAN+U+rVV10", "program": "dft", "energy_above_hull_meV_per_atom": 92, "magnetic_order": "antiferromagnetic"}, "notes_on_the_results": {"notes": ["It isn't an altermagnet, since a translation takes one spin's atoms to the other's, which makes the two spins' bands the same at every k-point. None of the orders that were searched is one."]}}